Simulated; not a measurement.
{"formula": "Cu2Nb8O21", "space_group": "C2/m", "property": "Seebeck coefficient against doping and temperature", "of": {"carriers": "holes"}, "method": {"name": "Boltzmann equation at a constant relaxation time, on r²SCAN's bands with spin–orbit coupling", "program": "The DFT code and BoltzTraP2 26.3.1", "known_error": "In our only tests with gaps over 1 eV in r²SCAN, on three oxides and TiCoSb, whose gaps reach 2.2 eV, it fell short of all 14 measured coefficients, typically by a third. Our checks add no k-points between the lines that a note describes, so a value can occasionally be off by several times what they show, above all where many bands cross near an edge, as in a supercell."}, "notes": ["Each mass is that of one parabolic band with as many holes and the same conductivity or Seebeck coefficient. Those are of the holes alone, and count the undoped crystal's own among them.", "The values without an axis are for grains of all orientations side by side. In so low a symmetry the axes are the conductivity's principal ones, which are found anew at each doping and temperature.", "While one sign of carrier conducts, the coefficient depends on how the relaxation time changes with energy, and not on its length. The second set of values has scattering in proportion to the density of states, which in doped crystals missed measurements by more, nearly always falling short, and sometimes had the wrong sign.", "Doping only moves the Fermi level in the static crystal's bands, which is crude at 10²¹ per cm³. Phonon drag and polarons are left out, and whether the crystal can be so doped or so heated isn't calculated.", "The remaining notes are on the crystal's structure and ground state.", "r²SCAN binds monovalent Cu in oxides too weakly against divalent Cu and the metal, by about 0.1 eV for each Cu atom in our test against measurement. So it makes Cu₂O unstable against CuO and Cu, though the real one is stable.", "r²SCAN puts Cu's and Ag's filled d levels too high, so such a compound's gap is typically 0.8 to 1.5 eV too narrow, and can close."], "caution": "Some of these results are doubtful; see the notes after them.", "structure": {"cell": {"a": 10.575, "b": 6.433, "c": 10.192, "beta": 100.25}, "sites": [["Cu", "4g", 0, 0.2497, 0], ["Nb", "4i", 0.0015, 0, 0.6857], ["Nb", "4i", 0.2445, 0, 0.9353], ["Nb", "4i", 0.3008, 0, 0.2725], ["Nb", "4i", 0.3797, 0, 0.666], ["O", "2c", 0, 0, 0.5], ["O", "4i", 0.0508, 0, 0.8899], ["O", "4i", 0.2028, 0, 0.7248], ["O", "4i", 0.3368, 0, 0.4898], ["O", "4i", 0.4119, 0, 0.8909], ["O", "8j", 0.046, 0.3144, 0.688], ["O", "8j", 0.1579, 0.1838, 0.3129], ["O", "8j", 0.2297, 0.3197, 0.8927]], "relaxed_in": "r²SCAN", "starting_structure": "a measured one from the Crystallography Open Database"}, "values": {"net_doping_per_cm3": [1e+18, 1e+19, 1e+20, 1e+21], "seebeck_coefficient_microvolt_per_K": {"300 K": [770, 571, 373, 174], "600 K": [766, 600, 402, 198], "900 K": [-287, 305, 405, 206]}, "seebeck_coefficient_with_scattering_by_density_of_states_microvolt_per_K": {"300 K": [764, 566, 369, 180], "600 K": [712, 614, 416, 216], "900 K": [-461, 55, 414, 223]}, "seebeck_coefficient_by_axis_microvolt_per_K": {"best conducting": {"300 K": [768, 569, 371, 173], "600 K": [789, 601, 402, 199], "900 K": [-586, 490, 409, 207]}, "second": {"300 K": [789, 591, 392, 188], "600 K": [777, 608, 410, 206], "900 K": [75, 336, 411, 210]}, "third": {"300 K": [742, 543, 344, 139], "600 K": [609, 572, 375, 170], "900 K": [-251, -261, 364, 185]}}, "conductivity_over_relaxation_time_1e18_per_ohm_m_s": {"300 K": [0.0033, 0.032, 0.32, 2.9], "600 K": [0.0023, 0.022, 0.22, 2.0], "900 K": [0.021, 0.023, 0.17, 1.5]}, "conductivity_over_relaxation_time_by_axis_1e18_per_ohm_m_s": {"best conducting": {"300 K": [0.006, 0.06, 0.59, 5.3], "600 K": [0.0041, 0.041, 0.4, 3.8], "900 K": [0.026, 0.036, 0.31, 2.8]}, "second": {"300 K": [0.0025, 0.025, 0.25, 2.4], "600 K": [0.002, 0.019, 0.19, 1.8], "900 K": [0.02, 0.02, 0.15, 1.4]}, "third": {"300 K": [0.0012, 0.012, 0.12, 1.0], "600 K": [0.00073, 0.0066, 0.066, 0.57], "900 K": [0.017, 0.013, 0.045, 0.4]}}, "undoped_seebeck_coefficient_microvolt_per_K": {"600 K": -551, "900 K": -358}, "undoped_seebeck_coefficient_with_scattering_by_density_of_states_microvolt_per_K": {"600 K": -776, "900 K": -492}, "undoped_seebeck_coefficient_by_axis_microvolt_per_K": {"best conducting": {"600 K": -863, "900 K": -596}, "second": {"600 K": -521, "900 K": -21}, "third": {"600 K": -43, "900 K": -327}}, "undoped_conductivity_over_relaxation_time_1e18_per_ohm_m_s": {"600 K": 0.00071, "900 K": 0.023}, "undoped_conductivity_over_relaxation_time_by_axis_1e18_per_ohm_m_s": {"best conducting": {"600 K": 0.00098, "900 K": 0.03}, "second": {"600 K": 0.00058, "900 K": 0.02}, "third": {"600 K": 0.00057, "900 K": 0.019}}, "undoped_carriers_of_each_sign_per_cm3": {"600 K": 6.5e+16, "900 K": 3e+18}, "fermi_level_below_the_valence_band_top_eV": {"300 K": [-0.18, -0.12, -0.06, 0.0], "600 K": [-0.41, -0.29, -0.17, -0.04], "900 K": [-0.54, -0.46, -0.28, -0.09]}, "conductivity_mass_in_electron_masses": {"300 K": [8.7, 8.7, 8.8, 9.6], "600 K": [13, 13, 13, 14], "900 K": [17, 17, 17, 18]}, "seebeck_mass_in_electron_masses": {"300 K": [8.5, 8.5, 8.4, 7.6], "600 K": [5.3, 5.3, 5.3, 4.7], "900 K": [3.8, 3.8, 3.7, 3.4]}, "highest_power_factor_over_relaxation_time_1e10_W_per_m_K2_s": {"300 K": 8.9, "600 K": 8.1, "900 K": 6.6}, "doping_at_that_power_factor_per_cm3": {"300 K": 8e+20, "600 K": 1e+21, "900 K": 1e+21}, "seebeck_coefficient_at_that_power_factor_microvolt_per_K": {"300 K": 190, "600 K": 198, "900 K": 206}, "gap_of_these_bands_eV": 1.03}, "ground_state": {"method": "r²SCAN", "program": "dft", "energy_above_hull_meV_per_atom": 12, "magnetic_order": "none"}, "notes_on_the_results": {"notes": ["The undoped crystal's own electrons and holes change the coefficient by 10 μV/K or more up to 10¹⁸ per cm³ at 600 K and up to 10¹⁹ at 900 K, and the second set's often at heavier doping and lower temperature too. Those values, of which some even have their sign reversed, hang on the gap, and on giving electrons and holes the same relaxation time. r²SCAN usually makes a gap too narrow. HSE06 gives these bands a gap of 2.09 eV.", "The holes are so heavy that they may hop rather than move in bands, which the calculation assumes.", "The bands have a gap of 1.03 eV, against a gap of 1.04 eV without spin–orbit coupling.", "Within 0.3 eV of their top, the valence bands have maxima at the zone-boundary point k = (1, 0, 0) (one valley), at the zone-boundary point k = (0, 0, 0.5) (one valley) and at the zone-boundary point k = (1, 0, −0.5) (one valley, 0.02 eV lower). Here k is in the reciprocal axes of the conventional cell. Valleys with a barrier of under 15 meV between them count as one. Where two bands cross, the interpolation can make the crossing look like a valley.", "The sums count the calculated bands' states within 1.2 eV of the band edges, with BoltzTraP2's limit on the Fermi function's argument (fd._FD_XMAX) set to 60. For the second set, our script finds the mean squared velocity at each energy in bins of 0.005 meV, on up to eight randomly shifted k-meshes.", "BoltzTraP2 interpolated the bands from 397 k-points that symmetry leaves distinct, and misses further points near the edges by about 1 meV. The crystal's lattice planes lie up to 10.0 Å apart, so each k-point near a band edge was put on a line of 12 across the zone, at right angles to those planes. As a check, the sums were repeated with lines of half as many, and with a Fourier series that is smoother from one line to the next, each time with other random shifts. That changes the given tables of Seebeck coefficients and conductivities by 2% or less, with a coefficient's size taken as at least 86 μV/K and at most 500.", "The undoped values hang on the gap, and the coefficient above all on the assumption that electrons and holes have the same relaxation time. At 600 K they hold only for a perfect crystal, since a real one's defects can outnumber so few carriers. At 300 K so few carriers cross the gap that they aren't given.", "The highest power factor is sought among the dopings of 10¹⁷ to 10²¹ per cm³ that give the coefficient the carriers' own sign, and leave the Fermi level within 0.5 eV of the gap. At 600 and 900 K it is still rising at one of those limits."]}, "run_times": {"this_property": ["r²SCAN+SOC single point with band energies, 5 runs (31 atoms, 30 k-points): from 35 s (bands at 34 k-points) to 2.6 min (bands at 131 k-points) on 16 vCPUs, summing to 7.8 min.", "BoltzTraP2, band interpolation and Boltzmann transport, 3 runs (31 atoms, 19 bands): from 15 s (397 irreducible k-points) to 20 s (202 irreducible k-points) on 4 vCPUs (AMD EPYC), summing to 55 s.", "BoltzTraP2, band interpolation and search for valleys (31 atoms, 19 bands, 141 irreducible k-points): 2 s on 4 vCPUs (AMD EPYC).", "Together these used 2.2 vCPU-hours."]}}